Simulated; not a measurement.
{"formula": "Sc3O", "space_group": "P6_3/mcm", "property": "surface energy and work function", "of": {"face": "(0 0 0 1)", "terminations": ["O, with 3 Sc at 1.33 Å beneath it as cut", "3 Sc, with O at 1.33 Å beneath it as cut"]}, "method": {"name": "r²SCAN on a slab", "program": "dft", "known_error": "In our r²SCAN tests, work functions were 0.2 eV too low on average and up to 0.7 (37 faces of 16 crystals), and five elements' mean surface energies within 21% of measurement; compounds' are untested."}, "notes": ["The surface stress is rough: in our test on one face of a metal, it went from 0.8 to 1.9 N/m with the mesh and the thickness.", "The cut breaks 32.7 Sc–Sc (3.20 to 3.37 Å) and 10.9 Sc–O (2.22 Å) bonds per nm², for the two new faces together.", "The slab's two sides differ, so its energy and stress are their means, and any pair of numbers is in the order of the terminations.", "The slab is bare and stoichiometric. A learned potential (PET-OMat) chose its cut and starting positions, from which r²SCAN relaxed it, with its middle held. A reconstruction may have been missed, and no other thickness was tried."], "structure": {"cell": {"a": 5.641, "c": 5.319}, "sites": [["Sc", "6g", 0.3161, 0, 0.25], ["O", "2b", 0, 0, 0]], "relaxed_in": "r²SCAN", "starting_structure": "a calculated one from the Alexandria database", "slab": {"atoms": 24, "thickness_A": 16.0, "surface_cell": {"a": 5.64, "b": 5.64, "gamma": 120.0}}}, "values": {"mean_surface_energy_J_per_m2": 1.56, "work_function_eV": [3.68, 3.9], "mean_tensile_surface_stress_averaged_over_directions_N_per_m": 0.2, "outer_atoms_move_out_from_slab_middle_A": [{"O": -0.16}, {"Sc": -0.07}]}, "ground_state": {"method": "r²SCAN", "program": "dft", "energy_above_hull_meV_per_atom": 32, "magnetic_order": "none"}, "notes_on_the_results": {"notes": ["Another cut of this face gives 1.54 J/m²."]}, "run_times": {"this_property": ["The learned potential PET-OMat, first guess at the structure, which DFT may not use (8 atoms): 8 s on 4 vCPUs (AMD EPYC).", "The learned potential PET-OMat, screening and relaxations of candidate slabs, 3 runs (at most 112 atoms): from 29 s (1 face) to 2.4 min (13 faces) on 16 vCPUs (Intel Xeon), summing to 3.6 min.", "r²SCAN relaxation in a fixed cell, 6 runs (cell with vacuum): from 21 s (24 atoms, 49 k-points, 5 steps) to 3.1 min (80 atoms, 15 k-points, 6 steps) on 16 vCPUs, summing to 7.0 min.", "r²SCAN single point, 8 runs: from 22 s (24 atoms, 110 k-points, cell with vacuum) to 4.7 min (80 atoms, 28 k-points, cell with vacuum) on 16 vCPUs, summing to 10 min.", "r²SCAN single point, 3 runs (8 atoms): from 14 s (1,300 k-points) to 44 s (1,540 k-points) on 4 vCPUs (AMD EPYC), summing to 96 s.", "Together these used 5.7 vCPU-hours.", "These runs were for 6 cuts of its faces together."]}}